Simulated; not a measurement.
{"formula": "TiHg", "space_group": "P4/mmm", "property": "Bader charges", "method": {"name": "r²SCAN, with Bader's analysis of the density", "program": "our DFT code", "known_error": "In our tests on over 100 crystals, our DFT code's and VASP's mean charges of an element differed by 0.01 e in the median, and by about 0.3 e at most, in perchlorates, where our DFT code's match a calculation with all the electrons."}, "notes": ["A Bader charge is not an oxidation state: in a salt it's usually smaller, and in an alloy it also counts how the atoms share the space.", "Our own script averages the atoms' charges, and gives any maximum of the density on a bond between two like atoms of a non-metal or metalloid to those atoms.", "Electrons between the atoms, as in an electride, count as an atom's unless the density has a maximum there.", "The values leave out spin–orbit coupling.", "The remaining notes are on the crystal's structure and ground state.", "r²SCAN can give a metal moments that are too large, or that the real one lacks, and can choose the wrong order."], "values": {"mean_charges_e": {"Ti": 1.17, "Hg": -1.17}, "mean_basin_volumes_Å3": {"Ti": 12.5, "Hg": 24.7}}, "structure": {"cell": {"a": 3.013, "c": 4.099}, "sites": [["Ti", "1a", 0, 0, 0], ["Hg", "1d", 0.5, 0.5, 0.5]], "relaxed_in": "r²SCAN", "starting_structure": "a measured one from the Crystallography Open Database"}, "ground_state": {"method": "r²SCAN", "program": "our DFT code", "energy_above_hull_meV_per_atom": 0, "magnetic_order": "antiferromagnetic"}, "run_times": {"this_property": ["Our DFT code, r²SCAN single point with Bader charges (4 atoms, 2,888 k-points, spin-polarised): 27 s on 4 vCPUs (AMD EPYC)."]}}